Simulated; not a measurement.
{"material": "amorphous Ge₄₃Si₂₁S₃₆", "family": "infrared chalcogenide glasses", "design": {"base": "Ge", "second": "Si", "second_percent": 21, "third": "S", "third_percent": 36, "fourth": null, "fourth_percent": 0}, "nominal_atomic_percent": {"Ge": 43.0, "S": 36.0, "Si": 21.0}, "method": "One cell of this glass, which learned potentials quenched from the melt and DFT then relaxed. One cell's values scatter about the glass's. The melts were cooled under a load, which was chosen to bring six trial glasses near their measured densities. So fast a quench leaves more disorder than a real glass has, and the composition may really crystallise or unmix. VASP then calculated the cells in r²SCAN+rVV10 at one k-point, without spin. A cell counts as relaxed if no force is over 0.15 eV/Å. A learned potential proposes how the ions follow a strain or a field, and directions in which it slides are pinned. That can leave one cell's modulus a fifth too high. The moduli are Voigt's averages, an upper bound. Neighbours are counted within 0.4 Å of the sum of their covalent radii but not across four-membered rings, and their means are over the atoms. The mean bond length averages each kind of bond's median. The formation energy is from the elements' crystals and molecules, whose runs had their own cutoff and k-meshes, with no correction. The electrons' responses are plain r²SCAN's. The spectrum is of independent electrons on a finer mesh, with the empty bands raised by HSE06's shift. Tauc's line is fitted where α is 100,000 to 400,000 per cm. The index is at 1550 nm, from that spectrum alone. The index leaves out the defects' absorption, below the Tauc gap or under 0.25 eV in r²SCAN. A nearly gapless cell's index can be a fifth from the others'.", "check_against_measurements": {"summary": "Against measurements on chalcogenide films and glasses, this method's mean error, and its root-mean-square error in a change, were: density 3% low and 4% (32 cases, and 1 with no value); Young's modulus 14% low and 20% (32 cases); index 7% high and 11% (18 cases); dielectric constant κ 4% high and 24% (8 cases, and 2 with no value); Tauc gap 22% low and 29% (27 cases). Over amorphous materials of all sorts, they were 1% high and 2% for 50 bond lengths, and 1% high and 13% for 53 coordination numbers. Between like materials the Tauc gap did no better than predicting no change. There were too few cases to judge dielectric constant κ. No formation energy or thermal conductivity was compared.", "properties": {"density": {"bar": "met", "least_change_taken_as_resolved": "10%"}, "Young's modulus": {"bar": "missed, with an error in a change of 20%, against a bar of 13% and 44% for predicting no change", "least_change_taken_as_resolved": "22%"}, "refractive index": {"bar": "missed, with an error in a change of 11%, against a bar of 3.5% and 22% for predicting no change", "least_change_taken_as_resolved": "13%"}, "mean bond length": {"bar": "missed, with an error in a change of 2.7% among films, against a bar of 2% and 22% for predicting no change", "least_change_taken_as_resolved": "4%"}, "mean coordination number": {"bar": "missed, with an error in a change of 13% (15% among films), against a bar of 10% and 69% for predicting no change", "least_change_taken_as_resolved": "17%"}}, "failed": {"Tauc gap, between like materials": "an error in a change of 29%, against a bar of 9% and 24% for predicting no change"}}, "atoms_in_the_cell": {"Ge": 43, "S": 36, "Si": 21}, "density_g_per_cm3": 3.5, "youngs_modulus_gpa": 50.726, "mean_coordination": 3.22, "mean_bond_length_angstrom": 2.334, "formation_energy_ev_per_atom": -0.16, "refractive_index": 3.531, "tauc_gap_ev": 0.957, "bulk_modulus_gpa": 31.732, "shear_modulus_gpa": 20.561, "hse06_gap_between_levels_at_gamma_ev": 0.564, "failures": ["It gave no response to a field. Its gap in r²SCAN is under 0.25 eV, which is too narrow for a finite field."], "structure_from_the_learned_potential": {"cubic_cell_side_angstrom": 13.237, "positions_angstrom": {"Ge": [[7.336, 4.921, 4.599], [13.002, 8.653, 0.481], [1.766, 0.712, 5.673], [6.63, 7.749, 1.903], [3.829, 10.42, 6.117], [2.169, 6.777, 5.575], [6.967, 11.897, 3.529], [10.581, 7.701, 0.727], [2.889, 10.446, 1.871], [2.003, 7.731, 7.794], [10.782, 10.63, 3.271], [0.412, 9.511, 8.256], [12.732, 12.065, 2.814], [1.069, 5.686, 11.375], [7.432, 10.137, 1.8], [10.082, 0.861, 4.966], [3.912, 8.828, 0.323], [11.01, 7.55, 6.879], [0.684, 7.882, 3.97], [4.187, 8.723, 7.863], [10.276, 7.061, 3.174], [4.12, 6.678, 1.592], [3.797, 3.368, 6.234], [1.536, 11.629, 8.866], [0.732, 11.795, 4.898], [1.428, 7.156, 1.651], [0.071, 5.189, 3.567], [6.117, 10.516, 5.366], [12.484, 10.383, 6.277], [0.676, 10.962, 0.946], [5.811, 4.818, 6.542], [0.493, 8.133, 11.445], [6.796, 3.522, 2.649], [8.325, 4.403, 10.096], [2.69, 9.226, 11.484], [6.407, 3.649, 8.642], [5.696, 10.531, 0.161], [9.167, 11.832, 4.677], [5.946, 10.738, 10.999], [3.163, 12.517, 7.22], [2.253, 10.029, 4.232], [1.683, 4.401, 5.352], [4.463, 12.759, 10.817]], "S": [[4.576, 3.841, 9.909], [12.907, 12.859, 9.148], [13.103, 4.545, 6.759], [4.436, 12.223, 1.184], [11.262, 1.452, 12.3], [2.225, 5.896, 9.141], [12.593, 1.036, 2.26], [5.589, 7.119, 10.702], [6.474, 1.593, 3.99], [8.398, 3.698, 12.223], [7.832, 6.891, 0.098], [8.973, 2.363, 6.192], [9.872, 2.887, 9.404], [10.136, 3.532, 2.063], [8.861, 8.868, 7.104], [1.402, 2.572, 9.231], [6.759, 11.473, 7.344], [11.901, 0.812, 6.268], [9.764, 5.583, 7.123], [0.998, 12.42, 12.472], [9.103, 0.358, 1.651], [4.29, 5.168, 13.048], [5.834, 1.989, 0.192], [8.367, 0.257, 11.496], [8.987, 6.591, 10.159], [6.53, 1.378, 8.25], [4.219, 3.787, 2.85], [2.612, 1.949, 0.122], [9.812, 12.03, 8.514], [0.631, 5.025, 1.411], [10.68, 11.202, 12.843], [3.215, 0.459, 3.83], [12.403, 5.042, 10.139], [4.264, 7.237, 4.79], [12.289, 9.039, 9.952], [8.038, 9.731, 10.904]], "Si": [[10.914, 4.757, 3.675], [7.941, 7.081, 3.827], [4.623, 8.949, 10.155], [3.416, 2.645, 8.565], [2.375, 11.529, 11.091], [4.194, 3.271, 0.718], [5.469, 7.181, 6.601], [9.449, 4.308, 5.451], [4.45, 2.071, 4.259], [9.909, 13.166, 12.946], [7.263, 8.378, 5.658], [11.683, 12.313, 7.5], [4.268, 0.636, 12.945], [4.548, 0.627, 8.692], [11.649, 8.681, 4.536], [9.777, 9.97, 1.175], [9.479, 2.1, 11.32], [10.587, 1.529, 2.692], [0.589, 4.496, 8.73], [7.556, 7.677, 11.337], [8.786, 11.095, 6.922]]}}, "structure_relaxed_by_dft": {"cubic_cell_side_angstrom": 13.217, "positions_angstrom": {"Ge": [[7.376, 4.789, 4.604], [12.983, 8.557, 0.427], [1.643, 0.833, 5.625], [6.598, 7.784, 1.949], [3.784, 10.443, 6.112], [2.114, 6.829, 5.401], [7.107, 11.854, 3.612], [10.567, 7.755, 0.832], [2.833, 10.489, 1.815], [1.932, 7.668, 7.668], [10.752, 10.725, 3.208], [0.396, 9.486, 8.156], [12.697, 12.092, 2.746], [1.119, 5.596, 11.349], [7.386, 10.211, 1.709], [10.218, 0.932, 5.008], [3.867, 8.861, 0.31], [11.104, 7.316, 6.846], [0.838, 8.228, 3.883], [4.116, 8.678, 7.8], [10.388, 7.061, 3.292], [4.095, 6.738, 1.583], [3.797, 3.35, 6.212], [1.531, 11.59, 8.801], [0.668, 11.889, 4.862], [1.375, 7.111, 1.732], [0.185, 3.895, 3.504], [6.065, 10.517, 5.358], [12.39, 10.453, 6.251], [0.608, 10.918, 0.891], [5.815, 4.802, 6.545], [0.457, 8.021, 11.347], [6.984, 3.142, 2.725], [8.263, 4.486, 10.154], [2.624, 9.178, 11.437], [6.37, 3.681, 8.706], [5.628, 10.564, 0.089], [9.282, 11.897, 4.786], [5.886, 10.773, 10.911], [3.118, 12.593, 7.127], [2.286, 10.225, 4.198], [1.709, 4.449, 5.385], [4.381, 12.766, 10.784]], "S": [[4.502, 3.837, 9.926], [12.836, 12.726, 9.253], [13.048, 4.567, 6.758], [4.423, 12.257, 1.225], [11.2, 1.52, 12.29], [2.203, 5.858, 9.052], [12.587, 1.056, 2.088], [5.592, 7.13, 10.613], [6.404, 1.224, 4.176], [8.368, 3.776, 12.281], [7.819, 7.06, 0.115], [8.9, 2.324, 6.154], [9.744, 2.923, 9.416], [10.185, 3.619, 2.205], [8.895, 8.818, 7.048], [1.391, 2.506, 9.157], [6.726, 11.402, 7.353], [11.887, 0.939, 6.511], [9.683, 5.559, 7.209], [0.904, 12.387, 12.392], [9.098, 0.426, 1.704], [4.357, 5.19, 13.035], [5.845, 1.968, 0.098], [8.295, 0.311, 11.551], [9.009, 6.642, 10.211], [6.539, 1.388, 8.324], [4.49, 3.718, 2.833], [2.614, 2.011, 0.1], [9.744, 11.992, 8.545], [0.864, 4.881, 1.598], [10.654, 11.243, 12.814], [2.966, 0.622, 3.631], [12.369, 4.924, 10.18], [4.292, 7.223, 4.693], [12.215, 8.906, 9.815], [7.993, 9.798, 10.817]], "Si": [[11.127, 4.744, 3.861], [7.966, 7.011, 3.78], [4.574, 8.948, 10.103], [3.413, 2.637, 8.528], [2.336, 11.489, 11.067], [4.245, 3.281, 0.684], [5.446, 7.167, 6.543], [9.501, 4.267, 5.506], [4.389, 1.986, 4.228], [9.874, 13.211, 12.947], [7.285, 8.332, 5.609], [11.621, 12.324, 7.576], [4.228, 0.659, 12.915], [4.541, 0.639, 8.659], [11.743, 8.856, 4.459], [9.737, 10.04, 1.167], [9.396, 2.159, 11.347], [10.638, 1.582, 2.702], [0.562, 4.442, 8.731], [7.521, 7.759, 11.283], [8.76, 11.028, 6.955]]}}, "run_times": ["melt and quench on a learned NEP in LAMMPS, and an anneal on PET-MAD-S 1.6, 6 runs (100 atoms): 1,451 to 1,481 s each on 4 vCPUs (AMD EPYC).", "r²SCAN+rVV10 relaxation in VASP, 6 runs (100 atoms): 286 to 1,272 s each on 16 vCPUs (AMD EPYC, Intel Xeon).", "r²SCAN response to a field in VASP, 2 runs (100 atoms): 1,185 to 2,163 s each on 16 vCPUs (AMD EPYC).", "r²SCAN+rVV10 force constants in VASP, 2 runs (100 atoms): 386 to 551 s each on 16 vCPUs (AMD EPYC).", "r²SCAN+rVV10 elastic constants in VASP, 6 runs (100 atoms): 746 to 1,012 s each on 16 vCPUs (AMD EPYC, Intel Xeon).", "HSE06 levels in VASP, 4 runs (100 atoms): 118 to 162 s each on 16 vCPUs (AMD EPYC, Intel Xeon).", "r²SCAN optical spectrum in VASP, 4 runs (100 atoms): 278 to 536 s each on 16 vCPUs (AMD EPYC, Intel Xeon).", "r²SCAN response to a field in VASP, with no result, 2 runs: 44 to 106 s each on 16 vCPUs (AMD EPYC, Intel Xeon)."]}